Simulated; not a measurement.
{"formula": "NbV5Rh2", "space_group": "P-4m2", "property": "Bader charges", "method": {"name": "r²SCAN, with Bader's analysis of the density", "program": "our DFT code", "known_error": "In our tests on over 100 crystals, our DFT code's and VASP's mean charges of an element differed by 0.01 e in the median, and by about 0.3 e at most, in perchlorates, where our DFT code's match a calculation with all the electrons."}, "notes": ["Sites are numbered by element in the order of the structure's list, and are given only where an element's atoms differ by 0.05 e or more.", "A Bader charge is not an oxidation state: in a salt it's usually smaller, and in an alloy it also counts how the atoms share the space.", "Our own script averages the atoms' charges, and gives any maximum of the density on a bond between two like atoms of a non-metal or metalloid to those atoms.", "Electrons between the atoms, as in an electride, count as an atom's unless the density has a maximum there."], "values": {"mean_charges_e": {"Nb": 0.58, "V": 0.68, "Rh": -1.98}, "charges_of_unlike_sites_e": {"V1": 0.72, "V2": 0.67}, "mean_basin_volumes_Å3": {"Nb": 14.6, "V": 11.2, "Rh": 20.7}}, "structure": {"cell": {"a": 4.812, "c": 4.844}, "sites": [["Nb", "1a", 0, 0, 0], ["V", "1d", 0, 0, 0.5], ["V", "4k", 0.2522, 0.5, 0.2541], ["Rh", "2g", 0, 0.5, 0.7445]], "relaxed_in": "r²SCAN", "starting_structure": "a calculated one from the Open Quantum Materials Database"}, "ground_state": {"method": "r²SCAN", "program": "our DFT code", "energy_above_hull_meV_per_atom": 35, "magnetic_order": "none"}, "run_times": {"this_property": ["Our DFT code, r²SCAN single point with Bader charges (8 atoms, 700 k-points): 38 s on 4 vCPUs (AMD EPYC)."]}}